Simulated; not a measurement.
{"formula": "CsSbH2Br8", "space_group": "P-1", "property": "orbital make-up of the electronic states", "method": {"name": "r²SCAN+rVV10, with Löwdin's projections of the states", "program": "our DFT code", "known_error": "In our tests on 61 crystals, our DFT code and VASP agreed within 0.05 eV on a centre and 1 point on a share nine times in ten, but another choice of orbitals often changes a share by 10 to 60% of itself, and typically moves a centre by 0.1 eV, or by 0.3 for an early metal's d and 0.7 for a metal's p."}, "notes": ["Our DFT code projects the states on free atoms' orbitals, made orthogonal by Löwdin's method, and our own script averages over energy, so counts and shares are approximate.", "A shell's centre is the mean energy of the middle 80% of its filled states, over all its element's atoms, and its marks are the means around their 10% and 90% points. Its count includes its share of the bonds, so a formally empty shell has one too.", "Energies are from the valence-band top, and states are counted down to −12 eV, or −17 for Cs 5p, Sb 5s, Sb 5p and Br 4p. A shell may have gaps between its marks, so its centre is a mean and needn't be a level. Weight in a distant band can pull a mark far out, and the centre too.", "The shares of the highest filled and the lowest empty state are means over any states that are degenerate with them. Those within 0.3 eV can differ, since a flatter band nearby can outweigh that state.", "The rest of the states lies in shells that aren't named, such as most elements' outer s, or in no orbital, as between the atoms. Most metals' empty p shells aren't projected on, so their neighbours' counts and shares take in part of that weight.", "The empty d shell of Cs isn't projected on, so the other atoms' shares take in part of that weight.", "These states are calculated without spin–orbit coupling, which would split Br 4p, Cs 5p and Sb 5p.", "The remaining notes are on the crystal's structure and ground state.", "The gap of a halide in r²SCAN+rVV10 is typically 25 to 35% too narrow, by our tests."], "structure": {"cell": {"a": 6.689, "b": 6.887, "c": 9.798, "alpha": 72.55, "beta": 79, "gamma": 64.55}, "sites": [["Cs", "1a", 0, 0, 0], ["Sb", "1b", 0, 0, 0.5], ["H", "2i", 0.297, 0.2673, 0.2163], ["Br", "2i", 0.2232, 0.2392, 0.458], ["Br", "2i", 0.2289, 0.7267, 0.7144], ["Br", "2i", 0.2892, 0.765, 0.3345], ["Br", "2i", 0.3285, 0.3157, 0.06]], "relaxed_in": "r²SCAN+rVV10", "starting_structure": "a calculated one from the Alexandria database"}, "values": {"filled_shells": {"Cs 5p": {"electrons_per_atom": 6.0, "centre_eV": -6.79, "lower_mark_eV": -6.8, "upper_mark_eV": -6.7}, "Sb 5s": {"electrons_per_atom": 1.4, "centre_eV": -9.88, "lower_mark_eV": -15.1, "upper_mark_eV": -8.5}, "Sb 5p": {"electrons_per_atom": 2.4, "centre_eV": null, "lower_mark_eV": null, "upper_mark_eV": -3.8}, "H 1s": {"electrons_per_atom": 0.6, "centre_eV": -5.04, "lower_mark_eV": -5.1, "upper_mark_eV": -4.7}, "Br 4p": {"electrons_per_atom": 5.3, "centre_eV": -1.53, "lower_mark_eV": -4.3, "upper_mark_eV": -0.4}}, "shares_within_0.3_eV_of_the_valence_band_top_percent": {"Br 4p": 99, "the rest": 1}, "shares_within_0.3_eV_of_the_conduction_band_bottom_percent": {"Br 4p": 69, "Sb 5s": 28, "the rest": 3}, "shares_of_the_highest_filled_state_percent": {"Br 4p": 99}, "shares_of_the_lowest_empty_state_percent": {"Br 4p": 67, "Sb 5s": 27, "the rest": 6}}, "ground_state": {"method": "r²SCAN+rVV10", "program": "our DFT code", "energy_above_hull_meV_per_atom": 36, "magnetic_order": "none"}, "notes_on_the_results": {"notes": ["Part of Sb 5p lies far down, among the s bands, which pull its lower mark down to −14.1 eV, and can pull its centre too, which comes out at −5.97 eV, so neither is given as a value.", "The highest energy at which Cs 5p holds most of the states is −6.73 eV, and the next band begins 1.55 eV above that."]}, "run_times": {"this_property": ["Our DFT code, r²SCAN+rVV10 single point with density of states (12 atoms, 48 k-points, 486-point k-mesh for the density of states): 57 s on 16 vCPUs (Intel Xeon)."]}}